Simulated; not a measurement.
{"formula": "C5H4N2O3S2", "space_group": "P-1", "property": "relaxed structure and formation energy", "method": {"name": "r²SCAN+rVV10", "program": "dft", "known_error": "On molecular and organic crystals with hydrogen in our tests, none with a Hubbard U, it put 14 formation energies 0.1 eV per atom below their measured enthalpies, and made volumes 5% too small, on average. Its competing phases and elements may have used any of our builds. Put on one zero, their energies agreed within 0.13 meV per atom in nine of ten, but about one magnetic run in fifty ended in another state."}, "notes": ["The hull is built from a list of measured and predicted phases of these elements, in the same method. Most of those were relaxed by a learned potential and then loosely by DFT, which in a few left the potential's cell as it was.", "The formation energy leaves out zero-point energy, which matters with so much hydrogen, and in our tests those of compounds rich in N–H bonds lay 0.06 to 0.19 eV per atom below their measured enthalpies.", "The cohesive energy is relative to free atoms, and not to free molecules.", "An organic compound can lie far above the hull and still keep, since its bonds change only over high barriers.", "The groups are judged by their atoms' distances, and leave out bonds to metals.", "A label such as C1 counts that element's sites, in the structure's order.", "The formation energy is relative to graphite, H₂ molecules, O₂ molecules, N₂ molecules and orthorhombic S₈.", "Our list of phases has no other structure of this formula, so none was compared.", "In a crystal of molecules, the gap in r²SCAN+rVV10 was typically 35 to 45% narrower than by G₀W₀ in our tests."], "structure": {"cell": {"a": 5.737, "b": 7.32, "c": 8.914, "alpha": 103.13, "beta": 101.35, "gamma": 104.05}, "sites": [["C", "2i", 0.0037, 0.2694, 0.1409], ["C", "2i", 0.014, 0.5382, 0.7662], ["C", "2i", 0.1105, 0.6548, 0.2567], ["C", "2i", 0.2286, 0.3403, 0.5817], ["C", "2i", 0.3239, 0.7435, 0.1962], ["H", "2i", 0.1733, 0.1336, -0.008], ["H", "2i", 0.2862, 0.3961, 0.0558], ["H", "2i", 0.3728, 0.0296, 0.3332], ["H", "2i", 0.4323, -0.0015, 0.7912], ["O", "2i", 0.1469, 0.8832, 0.8542], ["O", "2i", 0.3561, 0.2884, 0.4965], ["O", "2i", 0.4052, 0.6432, 0.1], ["N", "2i", 0.1692, 0.2665, 0.0572], ["N", "2i", 0.4235, 0.9395, 0.25], ["S", "2i", 0.0025, 0.8253, 0.3698], ["S", "2i", 0.2551, 0.5857, 0.6754]], "relaxed_in": "r²SCAN+rVV10", "before_relaxation": {"source": "a measured one from the Crystallography Open Database", "space_group": "P-1", "cell": {"a": 5.833, "b": 7.459, "c": 9.197, "alpha": 104.32, "beta": 98.85, "gamma": 105.09}, "sites": [["C", "2i", 0.0064, 0.2707, 0.1404], ["C", "2i", 0.0129, 0.5376, 0.7661], ["C", "2i", 0.1133, 0.6528, 0.2568], ["C", "2i", 0.2244, 0.3417, 0.5809], ["C", "2i", 0.3253, 0.7406, 0.1959], ["H", "2i", 0.1745, 0.1586, 0.0024], ["H", "2i", 0.2663, 0.3754, 0.0559], ["H", "2i", 0.3653, 0.0015, 0.3143], ["H", "2i", 0.4555, 0.0093, 0.7841], ["O", "2i", 0.1419, 0.8789, 0.853], ["O", "2i", 0.3513, 0.2901, 0.497], ["O", "2i", 0.4067, 0.6429, 0.1017], ["N", "2i", 0.1673, 0.2679, 0.0568], ["N", "2i", 0.4233, 0.9338, 0.2482], ["S", "2i", 0.0084, 0.8222, 0.3729], ["S", "2i", 0.2521, 0.5849, 0.6739]]}}, "values": {"formation_energy_eV_per_atom": -0.409, "energy_above_hull_meV_per_atom": 160, "cohesive_energy_eV_per_atom": 4.92, "band_gap_eV": 2.28, "gap_is_direct": false, "least_direct_gap_eV": 2.51, "density_g_per_cm3": 1.99, "volume_Å3_per_atom": 10.65, "magnetic_order": "none", "covalent_groups_of_non_metals_per_formula_unit": {"C5H4N2O3S2": 1}, "dimensions_of_bonding": 0, "is_polar": false, "nearest_neighbours_Å": {"H–N": 1.01, "C–O": 1.22, "C–C": 1.37, "C–S": 1.73}, "neighbours": {"C1 and C5": "1 O at 1.24 to 1.25 Å, 1 N at 1.32 to 1.34 Å and 1 C at 1.50 Å", "C2 and C3": "2 C at 1.37 to 1.50 Å (130 to 134° apart) and 1 S at 1.73 to 1.74 Å", "C4": "1 O at 1.22 Å and 2 S at 1.76 Å", "H1 and H4": "1 N at 1.02 Å, facing 1 O at 1.90 to 1.91 Å (N–H···O 174 to 176°)", "H2": "1 N at 1.02 Å, facing 1 O at 1.69 Å (N–H···O 156°)", "H3": "1 N at 1.01 Å, facing 1 O at 2.15 Å (N–H···O 162°)", "O1, O2 and O3": "1 C at 1.22 to 1.25 Å", "N1 and N2": "2 H at 1.01 to 1.02 Å (118 to 122° apart) and 1 C at 1.32 to 1.34 Å", "S1 and S2": "2 C at 1.73 to 1.76 Å (97 to 98° apart)"}, "lowest_mixture_of_other_formulas": [{"formula": "C3H3O3N3", "space_group": "C2/c", "share_of_atoms": 0.375, "formation_energy_eV_per_atom": -0.711, "structure_is_from": "the Materials Project"}, {"formula": "NH4HCO3", "space_group": "Pccn", "share_of_atoms": 0.312, "formation_energy_eV_per_atom": -0.965, "structure_is_from": "the Materials Project"}, {"formula": "C", "share_of_atoms": 0.188}, {"formula": "S", "share_of_atoms": 0.125}], "energy_above_that_mixture_meV_per_atom": 160}, "measured": ["Measured at an unlisted temperature: a = 5.833 Å, b = 7.459 Å, c = 9.197 Å, α = 104.32°, β = 98.85° and γ = 105.09° (Baudron et al., Journal of the American Chemical Society, 2003; COD 4114184). The relaxed volume is 6.4% smaller. In the measured cell, the relaxed fractional coordinates put every atom but H within 0.06 Å of its measured place, and every H within 0.23 Å. A measured place of H is often rough, above all where it was found with X-rays, which hardly see H and put it too near the atom that it is bonded to.", "Measured: volume 11.38 Å³/atom (293 K, diffraction)."], "notes_on_the_results": {"notes": ["DFT reaches this structure both by itself and after a learned potential has taken the relaxation's first steps. No distortion of lower symmetry was looked for, except any that an order of spins or orbitals brings, so the crystal may be unstable against one.", "Its volume ends 6% smaller than in the measured structure from which it began. The calculation leaves out thermal and zero-point expansion.", "The strongest bonds, judged by their lengths, form separate C₅H₄O₃N₂S₂ groups, and the shortest contact between those is H–O at 1.90 Å. Between atoms other than H it is O–N at 2.92 Å.", "The relaxed crystal is itself among the listed phases, and the Materials Project or the COD lists a sample in its space group.", "No moments survive from a start with parallel spins.", "The band gap is indirect, from the zone-boundary point k = (0, 0.5, −0.5) to the zone-boundary point k = (0.5, 0, −0.5). The least direct gap lies at the zone-boundary point k = (0, 0.5, −0.5). Here k is in the reciprocal axes of the conventional cell."]}, "run_times": {"relaxation_and_ground_state": ["The learned potential PET-MAD, first guess at the structure, which DFT may not use (32 atoms): 19 s on 4 vCPUs (Intel Xeon).", "r²SCAN+rVV10 single point, 2 runs (32 atoms, 36 k-points, spin-polarised): 17 to 34 s each on 4 vCPUs (Intel Xeon 6975P-C).", "r²SCAN+rVV10 relaxation (32 atoms, 36 k-points, 14 steps): 8 s on one H100 GPU.", "r²SCAN+rVV10 relaxation, 4 runs (32 atoms): from 7 s (36 k-points, 2 steps) to 21 s (24 k-points, 8 steps) on 16 vCPUs (AMD EPYC), summing to 64 s.", "r²SCAN+rVV10 single point with band energies (32 atoms, 36 k-points, bands at 116 k-points): 29 s on 4 vCPUs (Intel Xeon 6975P-C).", "r²SCAN+rVV10 single point with band energies (32 atoms, 36 k-points, bands at 29 k-points): 3 s on one H100 GPU.", "r²SCAN+rVV10 single point with band energies (32 atoms, 36 k-points, bands at 15 k-points): 5 s on 16 vCPUs (AMD EPYC).", "Together these used 25 vCPU-minutes and 11 s of an H100."]}}